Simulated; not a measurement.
{"formula": "CaCoRuAs2", "space_group": "I-4m2", "property": "plasma frequency and Fermi velocity", "method": {"name": "r²SCAN", "program": "The DFT code and BoltzTraP2 26.3.1", "known_error": "In our tests on 28 metals, its plasma frequencies missed the measured ones by 13% in the median and were mostly too high, most of all in the magnets Fe and FeSn, at 1.7 and 2.6 times the measured."}, "notes": ["BoltzTraP2 interpolated the bands from 210 irreducible k-points. The sums over the Fermi surface are at 300 K, without spin–orbit coupling. The plasma frequency is Drude's, unscreened. All electrons are taken to have one mean free path λ, which isn't calculated. Correlations that make electrons heavier are left out.", "The remaining notes are on the crystal's structure and ground state.", "r²SCAN puts the magnetic metals Cr, Fe and Co too low in energy beside many of their compounds, so one that has been made can seem unstable, most of all where that element is among its competing phases."], "values": {"plasma_frequency_eV": 3.78, "rms_fermi_velocity_1e5_m_per_s": 4.86, "resistivity_times_mean_free_path_1e-16_ohm_m2": 17.4, "lowest_plasma_frequency_eV": 3.74, "highest_plasma_frequency_eV": 3.8, "resistivity_times_mean_free_path_along_best_axis_1e-16_ohm_m2": 17.1, "resistivity_times_mean_free_path_along_worst_axis_1e-16_ohm_m2": 17.5}, "structure": {"cell": {"a": 3.951, "c": 11.321}, "sites": [["Ca", "2a", 0, 0, 0], ["Co", "2c", 0, 0.5, 0.25], ["Ru", "2d", 0, 0.5, 0.75], ["As", "4e", 0, 0, 0.3646]], "relaxed_in": "r²SCAN", "starting_structure": "a calculated one, made by putting other elements into a structure from the Materials Project or the Crystallography Open Database and relaxing it with the learned potential PET-OMat"}, "ground_state": {"method": "r²SCAN", "program": "dft", "energy_above_hull_meV_per_atom": 52, "magnetic_order": "none"}, "notes_on_the_results": {"notes": ["The plasma frequency is 3.80 eV in the ab plane and 3.74 along c, with a root mean square of 3.78. On their own k-mesh, these sums have 0.41 states per eV and atom at the Fermi level.", "The resistivity times λ is 17.5 × 10⁻¹⁶ Ω m² in the ab plane and 17.1 along c, with a harmonic mean of 17.4."]}, "run_times": {"this_property": ["r²SCAN single point with band energies, 3 runs (5 atoms, 512 k-points): from 17 s (bands at 87 k-points) to 33 s (bands at 320 k-points) on 4 vCPUs (AMD EPYC), summing to 76 s.", "BoltzTraP2, band interpolation and Boltzmann transport, 2 runs (5 atoms, 5 bands): 4 s (87 irreducible k-points) and 4 s (210 irreducible k-points) on 4 vCPUs (AMD EPYC).", "Together these used 5.6 vCPU-minutes."]}}